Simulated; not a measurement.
{"formula": "Ga2O3", "space_group": "Pbcn", "property": "point defect", "of": {"defect": "Cl on O's site", "site": ["O", "8d", 0.1538, 0.3925, 0.3971]}, "method": {"name": "HSE06 supercell at one k-point, with the atoms held where r²SCAN left them after a search in PBEsol, and corrected for its size", "program": "VASP 6.6.1, with our DFT code for the band gap and the permittivities, and pydefect 0.10.1 for the correction"}, "notes": ["Charges from +1 to −1 were calculated, in a supercell of 80 atoms whose images lie 10.0 Å apart. There, at one mean-value k-point, away from Γ, VASP relaxed eleven defect structures with PBEsol, and then, with r²SCAN, the best at each charge that the defect held. A relaxation stops, often at its first step in the second functional, once it is predicted to gain under 4 meV more in the first or 8 meV in the second, and that gain is counted. One that runs out of steps may have up to 50 meV left. The size correction (after Kumagai and Oba) uses a static permittivity of 13.2 to 19.3 by axis. Of two sites it is on the one that is lowest at a charge of +1, by 0.44 eV in PBEsol. Its other charges were started only there, and on another site its levels may differ.", "Only the nearest neighbours are listed, so longer bonds may be left out.", "The remaining notes are on the crystal's structure and ground state.", "The gap in r²SCAN is typically 20 to 30% too narrow, by our tests."], "caution": "Some of these results are doubtful; see the notes after them.", "values": {"host_band_gap_eV": 4.3, "stable_charges": [1, 0], "transition_levels": [{"charges": "+1/0", "above_valence_band_eV": 4.28, "below_conduction_band_eV": 0.01, "kind": "shallow donor"}]}, "structure": {"cell": {"a": 7.351, "b": 4.996, "c": 5.11}, "sites": [["Ga", "8d", 0.1138, 0.2473, 0.0286], ["O", "4c", 0, 0.9525, 0.25], ["O", "8d", 0.1538, 0.3925, 0.3971]], "relaxed_in": "r²SCAN", "starting_structure": "a calculated one from the Materials Cloud three-dimensional crystals database, as copied in the data set Massive Atomic Diversity"}, "ground_state": {"method": "r²SCAN", "program": "our DFT code", "energy_above_hull_meV_per_atom": 77, "magnetic_order": "none"}, "notes_on_the_results": {"notes": ["VASP then ran HSE06 on two of the defect's structures and on the perfect cell, with the atoms held. Those are the states that were stable in r²SCAN or might become so, and the hybrid hasn't tested any other charge. The valence-band top is the perfect cell's highest level, moved by r²SCAN's step from its k-point to the true top, and the gap of 4.3 eV is HSE06's by our DFT code.", "As the Fermi level rises through the gap, the defect's charge goes from +1 to 0. (+1/0) is shallow: no deeper state of its electron was found, and a hydrogen-like model with a calculated band mass of 0.24 free-electron masses binds it by roughly 0.013 eV. No negative state was found to be stable in the gap.", "Counting from the valence-band top, the study from r²SCAN's energies, in the same gap, has (+1/0) shallow, about 0.013 eV from the conduction-band bottom by a hydrogen-like model.", "At a charge of +1, it has 4 Ga at 2.23 to 2.39 Å and 2 O at 2.66 Å, where O had 4 Ga at 1.94 to 2.13 Å and 2 O at 2.58 to 2.67 Å.", "In HSE06 some of the charge is in a band at a charge of 0, so that state is left out.", "At a charge of −1 the extra electrons spread widely from each of the search's usual starting structures that settled in PBEsol, whose conduction band lies too low. So four distorted starting structures were relaxed again at a k-point where that band lies 1.06 eV higher. None gave a settled structure with those electrons localised in the gap. A DX centre isn't ruled out.", "These further numbers aren't settled. A state at a charge of 0 isn't counted, since some of the charge is in a band. If it is counted, then by HSE06's own states, at +1 and 0, (+1/0) lies 0.88 eV inside the conduction band. The energy of so spread an electron depends on the cell. At its one k-point, the perfect crystal's lowest empty level lies 1.10 eV above the conduction-band bottom, and the electron gains up to 0.17 eV by exchange with itself.", "A shallow level's depth isn't the hybrid's own, since the model takes its mass and permittivity from the study in r²SCAN. HSE06 often makes so wide a gap too narrow, by a few tenths of an eV or, in the widest, by over 2 eV, so levels may lie further from one edge or both than is given, and one just inside the true gap may be missed.", "The remaining notes are on the crystal's structure and ground state.", "The crystal lies 77 meV per atom above another structure of this formula, a measured one (COD 2004987) in space group C2/m."], "on_the_method": {"known_error": "Twenty donors' levels were 0.13 eV from measured ones on average, but the eight deeper than 0.1 eV were 0.3 off and the worst 1.2."}}, "run_times": {"this_property": ["Our DFT code, r²SCAN single point (20 atoms, 75 k-points): 8 s on 4 vCPUs (AMD EPYC).", "Our DFT code, HSE06 single point with band energies (20 atoms, 36 k-points, bands at 4 k-points): 67 s on 16 vCPUs (AMD EPYC).", "Our DFT code, r²SCAN single point with band energies (20 atoms, 96 k-points, bands at 4 k-points): 11 s on 4 vCPUs (AMD EPYC).", "Our DFT code, r²SCAN DFPT Γ-point phonons, permittivity and Born charges with their ground state (20 atoms, 75 k-points, further k-points of its own for the field's response): 37 s on 16 vCPUs (AMD EPYC).", "pydefect, finite-size charge corrections, 11 runs: 2 to 3 s each on 4 vCPUs (AMD EPYC), summing to 23 s.", "Its runs, timed or not, include those on the perfect crystal, and the semilocal search for the defect's structures."]}}